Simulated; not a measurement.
{"formula": "Bi6PuO12", "space_group": "R-3", "property": "spin–orbit splittings at the band edges", "method": {"name": "r²SCAN with spin–orbit coupling", "program": "dft", "known_error": "In our tests on 11 semiconductors with no atom heavier than tellurium, r²SCAN's split-off energies were typically 5% under the measured ones (in Carrier and Wei, arXiv:cond-mat/0403409), while its gaps are usually too narrow, and its spin splittings have had only one test against measurement (Sakano et al., arXiv:1205.3005)."}, "notes": ["The bands, and so the gap, were made self-consistent with spin–orbit coupling, with no atom moved.", "The crystal has an inversion, which with time reversal keeps every level twofold, so no band's spins are split.", "Coordinates of k are in the reciprocal axes of the conventional cell.", "The remaining notes are on the crystal's structure and ground state.", "Where empty 5f levels set the gap, that in r²SCAN can be far narrower than a hybrid functional's, and we haven't tested it against measurement.", "With spin–orbit coupling a gap in r²SCAN is usually too narrow, so it needn't be nearer the real one than the gap without."], "values": {"r²SCAN_gap_without_the_coupling_eV": 1.23, "r²SCAN_gap_with_the_coupling_eV": 0.99, "valence_top_at": "Γ", "conduction_bottom_at": "zone-boundary point k = (0.5, 0, 0.5)", "valence_spin_splitting_meV": 0, "valence_spin_splitting_coefficient_α_eV_Å": 0, "conduction_spin_splitting_meV": 0, "conduction_spin_splitting_coefficient_α_eV_Å": 0}, "structure": {"cell": {"a": 10.548, "c": 9.537}, "sites": [["Bi", "18f", 0.0451, 0.2355, 0.6565], ["Pu", "3a", 0, 0, 0], ["O", "18f", 0.0396, 0.1769, 0.8789], ["O", "18f", 0.038, 0.197, 0.3856]], "relaxed_in": "r²SCAN", "starting_structure": "a calculated one from the Alexandria database"}, "ground_state": {"method": "r²SCAN", "program": "dft", "energy_above_hull_meV_per_atom": 29, "magnetic_order": "none"}, "notes_on_the_results": {"notes": ["Without the coupling, the conduction edge at the zone-boundary point k = (0.5, 0, 0.5) has three levels within 261 meV. With it, the second pair of levels there lies 311 meV higher than the first, and the third 505 meV higher. The closest fit to one threefold level has a split-off energy of 364 meV. That doesn't count as a value, since they may be unrelated f levels of Pu.", "Without the coupling, the valence edge isn't a threefold level that lies clear of the other bands, so it gets no split-off energy.", "The remaining notes are on the crystal's structure and ground state.", "The crystal lies 29 meV per atom above another structure of this formula, one from Alexandria in space group P-1, which starts out like this one and relaxes to a lower minimum."]}, "run_times": {"this_property": ["r²SCAN+SOC single point with band energies (19 atoms, 54 k-points, with a search for the band edges over many further k-points): 8.0 min on 16 vCPUs (Intel Xeon)."]}}